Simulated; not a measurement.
{"material": "amorphous SiO₂/largely crystalline HfO₂ with an oxide layer of 75% Al and 25% Ac", "family": "dipole layers between amorphous silica and largely crystalline hafnia", "design": {"dopant": "Ac", "codopant": "Al", "share": 75}, "added_cations_1e14_per_cm2": {"Ac": 1.81, "Al": 5.44}, "method": "Learned potentials made this structure. NEP89 quenched the two films, and PET-MAD relaxed them, and then, with every mass set to 25 u, melted the middle of the stack at 5000 K, held it at 3200 K for 4.5 ps, cooled it to 1400 K in 9 ps and then to 100 K, and relaxed it. r²SCAN at 500 eV (PAW, Γ point, dipole correction) then relaxed it for up to 12 steps, towards 0.12 eV/Å. Atoms tagged 0 stayed where the potentials put them, and those tagged 2 moved as one body. The undoped stacks' and crystalline oxides' values were calculated beforehand in the DFT code, with the same PAW files. A threshold shift is the vacuum step of a blank, which is the same stack with a layer of HfO₂, less this stack's.", "check_against_measurements": "This method missed its check: for six elements, differences between mean shifts were 0.32 V off, where 0.25 was allowed and predicting no change gives 0.44. That supports a large change's direction, and not its size. The other quantities are unchecked. No measured shift was compared for Ac. Measured with Al alone, in other stacks: +40 mV for each 10¹⁴/cm² (Suarez-Segovia et al., IEEE Electron Device Letters), and +0.12 V for 0.56 nm of its oxide (Zheng et al., IEEE Transactions on Electron Devices, 2022).", "limits": "There is no silicon channel, gate metal or fixed charge, and the layer was put at the interface by hand. The potentials have no explicit long-range electrostatics. PET-MAD's energies favour large dipoles more than r²SCAN's do, so it probably exaggerates differences between layers. The slab's free faces can set its gap. The melt's height is fixed by an assumed volume for each oxide, which the added thickness mostly repeats.", "note": "This is one small glass. Its step scatters from glass to glass by 0.6 to 1.2 V, depending on the layer, so only the mean of many is a prediction. A state's shares are as the DFT code divides it among the atoms, and another division would give other shares.", "zero_of_the_shifts": "The blank only adds HfO₂ to HfO₂, which should shift nothing, yet its vacuum step lies 0.26 ± 0.05 V from that of the stack with no layer, for an unknown cause. So the zero of these shifts is unsure by about that much, and those from the blank were mostly more negative than the measured ones. This layer's mean shift is negative from the blank and positive from the stack with no layer, so the calculation doesn't show which way it moves a threshold.", "threshold_shift_of_all_cells_V": {"mean": -0.082, "standard_error": 0.082, "cells": 128, "mean_from_the_stack_with_no_layer": 0.183}, "r2SCAN": {"vacuum_step_hafnia_less_silica_eV": -2.178, "slab_gap_eV": 3.603, "highest_filled_state_shares": {"Si": 0.01, "O": 0.93, "Hf": 0.0, "Al": 0.02, "Ac": 0.04}, "lowest_empty_state_shares": {"Si": 0.0, "O": 0.39, "Hf": 0.61, "Al": 0.0, "Ac": 0.0}, "threshold_shift_V": 0.261, "largest_force_left_eV_per_angstrom": 0.085, "dopants": {"Ac": {"effective_coordination_number": 2.89, "oxygen_bond_angstrom": 2.335, "share_of_its_oxygens_on_Si": 0.29, "share_of_its_oxygens_on_Hf": 0.43}, "Al": {"effective_coordination_number": 4.16, "oxygen_bond_angstrom": 1.784, "share_of_its_oxygens_on_Si": 0.22, "share_of_its_oxygens_on_Hf": 0.56}}, "Si_O_Si_bridges": 43, "oxygens_on_one_Si": 9, "O_O_bonds": 0}, "structure_from_the_learned_potentials": {"cell_angstrom": [10.5, 10.5, 29.0], "elements": "Si Si O O Si O Si O O O O O Si O O O Si O O O O Si O O Si O O O O O Si O O O O O O Si O O Si O O O Si O O O O O O Si O Si O O O Si O Si Si O Si Si Si Si Si O Si O Si O O O O Hf O Hf O O Hf O O Hf Hf Hf O Hf Hf O Hf O O O O O O O O Hf Hf O O O Hf Hf O Hf O O O O O Hf O O Hf Hf O O O Hf O O O O O Hf O O O Hf Hf O O O O Hf Hf Hf O O O O O O Al Al Al O O Al O O O O O Ac Ac O O Al Al O", "tags": "11101100101010010100111100111001100011101110011100100000011110100000011022212222111112112111122221212221221222112112221111211121112221221121212111111111111111111111", "positions_angstrom": [[8.242, 3.496, 15.497], [10.302, 7.449, 11.557], [9.448, 7.47, 10.159], [8.092, 8.083, 7.842], [0.188, 2.752, 9.14], [5.854, 7.276, 13.511], [3.524, 4.917, 7.868], [3.116, 3.634, 6.923], [1.334, 10.485, 10.022], [4.098, 6.416, 5.376], [4.622, 2.658, 11.491], [0.769, 2.7, 5.947], [0.344, 0.014, 11.379], [2.774, 8.664, 6.346], [2.64, 6.227, 7.509], [7.789, 1.804, 9.662], [5.498, 5.743, 6.008], [10.458, 2.913, 10.631], [1.29, 6.825, 5.42], [4.812, 10.078, 5.94], [2.943, 8.41, 10.44], [4.78, 3.366, 10.032], [9.446, 6.961, 12.815], [3.854, 0.25, 10.921], [6.309, 0.128, 6.134], [5.06, 5.32, 7.515], [3.932, 6.4, 11.857], [1.226, 6.645, 11.342], [3.586, 4.316, 9.4], [6.863, 2.955, 7.577], [2.055, 2.389, 6.903], [5.08, 2.059, 9.106], [3.906, 9.049, 15.155], [10.346, 6.828, 7.761], [1.585, 2.335, 8.461], [8.13, 5.674, 8.855], [1.082, 0.822, 12.528], [7.862, 1.306, 11.207], [6.439, 0.533, 11.373], [6.619, 6.899, 5.952], [7.495, 4.085, 12.594], [7.726, 2.508, 12.31], [6.413, 6.646, 10.886], [3.594, 10.123, 8.375], [2.75, 7.057, 6.115], [8.232, 4.852, 11.371], [6.134, 4.249, 9.959], [2.41, 8.098, 13.143], [6.418, 1.572, 5.375], [9.166, 7.465, 5.52], [9.25, 0.492, 11.295], [3.431, 10.082, 6.769], [10.021, 4.987, 6.01], [7.791, 7.989, 6.235], [2.642, 0.963, 6.405], [6.151, 4.342, 5.401], [6.517, 0.387, 7.719], [2.63, 7.412, 11.704], [0.182, 8.985, 11.828], [2.913, 9.952, 9.901], [4.927, 1.042, 11.82], [9.66, 3.036, 7.93], [7.242, 5.394, 10.196], [9.029, 7.041, 8.681], [10.364, 6.546, 6.15], [6.956, 3.012, 5.944], [6.589, 1.735, 8.605], [8.534, 3.008, 5.548], [9.867, 3.431, 6.355], [0.3, 0.472, 15.999], [5.511, 6.306, 12.221], [7.341, 9.453, 5.682], [6.036, 7.449, 23.619], [8.428, 9.198, 21.612], [3.228, 0.448, 23.566], [5.604, 3.96, 17.778], [5.707, 2.199, 21.808], [9.845, 0.445, 22.097], [6.035, 0.449, 23.619], [3.178, 9.2, 21.61], [0.524, 7.417, 17.841], [9.753, 2.334, 18.066], [1.995, 7.639, 19.196], [2.954, 2.229, 19.474], [0.496, 3.984, 17.523], [7.179, 9.198, 23.196], [10.055, 9.168, 18.038], [8.386, 2.074, 19.538], [4.594, 7.449, 22.092], [1.768, 2.248, 17.704], [3.282, 9.22, 19.544], [1.975, 0.179, 19.089], [9.772, 3.893, 15.911], [5.707, 5.698, 21.807], [3.178, 2.2, 21.61], [0.786, 0.445, 23.622], [3.178, 5.702, 21.61], [9.734, 5.818, 17.87], [8.476, 3.949, 23.571], [8.463, 5.853, 19.485], [1.931, 5.696, 23.197], [6.035, 3.95, 23.621], [0.456, 9.197, 21.809], [7.111, 4.069, 16.479], [7.181, 5.698, 23.197], [1.931, 2.196, 23.197], [7.391, 7.774, 18.924], [7.18, 2.197, 23.198], [0.786, 3.946, 23.625], [3.226, 3.948, 23.565], [6.614, 5.432, 18.802], [4.403, 7.34, 19.966], [8.428, 2.2, 21.613], [5.636, 7.267, 18.196], [1.805, 5.674, 17.593], [3.228, 7.449, 23.568], [9.843, 7.446, 22.098], [4.595, 3.949, 22.093], [4.348, 0.55, 19.974], [9.152, 3.986, 19.952], [4.273, 3.934, 19.836], [2.947, 5.615, 19.472], [0.456, 5.696, 21.81], [4.803, 9.199, 18.184], [6.082, 7.313, 16.252], [9.664, 7.463, 19.989], [0.455, 2.197, 21.812], [5.813, 0.573, 18.29], [1.881, 3.884, 15.892], [5.763, 0.532, 16.127], [0.787, 7.446, 23.622], [1.932, 9.195, 23.196], [9.844, 3.946, 22.098], [7.085, 0.282, 19.911], [8.477, 7.449, 23.572], [8.477, 0.447, 23.57], [8.133, 4.338, 14.071], [8.498, 9.36, 19.428], [4.595, 0.45, 22.094], [0.326, 0.605, 17.884], [5.706, 9.199, 21.806], [9.728, 0.506, 19.935], [8.428, 5.7, 21.612], [1.713, 3.98, 19.511], [4.301, 3.911, 16.189], [7.814, 0.1, 17.628], [3.1, 5.252, 16.311], [4.921, 7.577, 14.981], [2.387, 8.037, 14.853], [6.651, 2.483, 18.665], [8.008, 9.488, 14.902], [4.383, 0.28, 14.955], [6.009, 4.802, 12.699], [4.238, 5.731, 17.842], [4.826, 0.73, 13.367], [8.23, 1.9, 15.261], [3.44, 6.581, 15.232], [0.605, 1.977, 14.352], [8.355, 7.345, 14.744], [2.995, 1.298, 15.303], [4.269, 2.091, 17.885], [7.564, 0.352, 15.836], [3.132, 2.558, 16.444], [1.043, 7.864, 15.977]]}, "structure_after_r2SCAN": {"cell_angstrom": [10.5, 10.5, 29.0], "elements": "Si Si O O Si O Si O O O O O Si O O O Si O O O O Si O O Si O O O O O Si O O O O O O Si O O Si O O O Si O O O O O O Si O Si O O O Si O Si Si O Si Si Si Si Si O Si O Si O O O O Hf O Hf O O Hf O O Hf Hf Hf O Hf Hf O Hf O O O O O O O O Hf Hf O O O Hf Hf O Hf O O O O O Hf O O Hf Hf O O O Hf O O O O O Hf O O O Hf Hf O O O O Hf Hf Hf O O O O O O Al Al Al O O Al O O O O O Ac Ac O O Al Al O", "tags": "11101100101010010100111100111001100011101110011100100000011110100000011022212222111112112111122221212221221222112112221111211121112221221121212111111111111111111111", "positions_angstrom": [[8.527, 3.702, 15.417], [10.393, 7.411, 11.53], [9.535, 7.46, 10.135], [8.092, 8.083, 7.842], [0.192, 2.759, 9.136], [6.025, 7.362, 13.478], [3.524, 4.917, 7.868], [3.116, 3.634, 6.923], [1.342, 10.413, 10.048], [4.098, 6.416, 5.376], [4.607, 2.681, 11.468], [0.769, 2.7, 5.947], [0.342, -0.025, 11.401], [2.774, 8.664, 6.346], [2.64, 6.227, 7.509], [7.815, 1.842, 9.634], [5.498, 5.743, 6.008], [10.516, 2.926, 10.633], [1.29, 6.825, 5.42], [4.812, 10.078, 5.94], [3.068, 8.391, 10.376], [4.765, 3.384, 10.01], [9.572, 6.807, 12.749], [3.827, 0.272, 10.936], [6.309, 0.128, 6.134], [5.06, 5.32, 7.515], [4.045, 6.427, 11.905], [1.363, 6.678, 11.353], [3.56, 4.323, 9.4], [6.863, 2.955, 7.577], [2.055, 2.389, 6.903], [5.078, 2.068, 9.1], [4.129, 9.352, 15.081], [10.346, 6.828, 7.761], [1.585, 2.335, 8.461], [8.13, 5.674, 8.855], [1.057, 0.816, 12.538], [7.879, 1.29, 11.16], [6.44, 0.52, 11.224], [6.619, 6.899, 5.952], [7.586, 4.066, 12.55], [7.694, 2.467, 12.29], [6.503, 6.65, 10.896], [3.594, 10.123, 8.375], [2.75, 7.057, 6.115], [8.276, 4.763, 11.272], [6.099, 4.279, 9.942], [2.576, 8.282, 13.05], [6.418, 1.572, 5.375], [9.166, 7.465, 5.52], [9.259, 0.462, 11.228], [3.431, 10.082, 6.769], [10.021, 4.987, 6.01], [7.791, 7.989, 6.235], [2.642, 0.963, 6.405], [6.151, 4.342, 5.401], [6.517, 0.387, 7.719], [2.766, 7.459, 11.683], [0.17, 8.956, 11.883], [2.933, 9.942, 9.894], [4.968, 1.065, 11.742], [9.66, 3.036, 7.93], [7.251, 5.373, 10.177], [9.029, 7.041, 8.681], [10.364, 6.546, 6.15], [6.956, 3.012, 5.944], [6.589, 1.735, 8.605], [8.534, 3.008, 5.548], [9.867, 3.431, 6.355], [0.698, 0.965, 15.912], [5.631, 6.339, 12.252], [7.341, 9.453, 5.682], [6.412, 7.894, 23.536], [8.804, 9.643, 21.528], [3.604, 0.893, 23.483], [5.95, 4.361, 17.677], [6.083, 2.644, 21.724], [10.221, 0.89, 22.014], [6.411, 0.894, 23.536], [3.555, 9.645, 21.526], [0.842, 7.815, 17.771], [10.079, 2.735, 17.982], [2.368, 8.063, 19.081], [3.321, 2.66, 19.399], [0.766, 4.375, 17.362], [7.556, 9.643, 23.113], [10.453, 9.612, 17.981], [8.74, 2.519, 19.47], [4.97, 7.894, 22.009], [2.118, 2.713, 17.652], [3.626, 9.643, 19.464], [2.365, 0.624, 18.999], [10.058, 4.178, 15.775], [6.083, 6.143, 21.724], [3.554, 2.645, 21.526], [1.162, 0.89, 23.539], [3.554, 6.147, 21.527], [10.022, 6.217, 17.744], [8.852, 4.395, 23.488], [8.807, 6.286, 19.396], [2.308, 6.141, 23.114], [6.411, 4.395, 23.537], [0.832, 9.642, 21.726], [7.431, 4.44, 16.339], [7.557, 6.143, 23.114], [2.307, 2.641, 23.114], [7.699, 8.166, 19.001], [7.556, 2.643, 23.114], [1.162, 4.392, 23.542], [3.603, 4.393, 23.482], [6.978, 5.832, 18.67], [4.76, 7.768, 19.91], [8.804, 2.645, 21.529], [5.974, 7.672, 18.155], [2.101, 6.042, 17.556], [3.604, 7.894, 23.485], [10.22, 7.891, 22.014], [4.971, 4.395, 22.01], [4.734, 0.971, 19.908], [9.525, 4.427, 19.877], [4.671, 4.359, 19.757], [3.284, 6.024, 19.405], [0.832, 6.142, 21.727], [5.128, 9.6, 18.116], [6.323, 7.674, 16.206], [10.056, 7.869, 19.881], [0.831, 2.642, 21.729], [6.152, 0.966, 18.211], [2.181, 4.288, 15.8], [6.032, 0.829, 16.058], [1.164, 7.891, 23.539], [2.308, 9.64, 23.113], [10.22, 4.391, 22.015], [7.475, 0.751, 19.819], [8.853, 7.894, 23.488], [8.853, 0.892, 23.486], [8.393, 4.362, 13.92], [8.848, 9.788, 19.306], [4.971, 0.895, 22.011], [0.711, 1.041, 17.778], [6.082, 9.644, 21.723], [10.08, 0.945, 19.855], [8.804, 6.146, 21.529], [2.105, 4.385, 19.513], [4.599, 4.322, 16.144], [8.056, 0.252, 17.528], [3.383, 5.633, 16.27], [5.164, 7.884, 14.922], [2.626, 8.344, 14.755], [7.041, 2.868, 18.496], [8.189, 9.663, 14.799], [4.64, 0.57, 14.93], [6.128, 4.832, 12.738], [4.55, 6.159, 17.78], [5.008, 0.812, 13.296], [8.484, 2.107, 15.323], [3.682, 6.914, 15.156], [1.027, 2.385, 14.116], [8.543, 7.472, 14.66], [3.34, 1.7, 15.231], [4.616, 2.487, 17.799], [7.812, 0.53, 15.741], [3.449, 2.96, 16.369], [1.317, 8.216, 15.91]]}, "run_times": ["melt and quench of 2 cells with the learned potential PET-MAD, 64 runs (164 atoms): 2,962 to 7,570 s each on 4 vCPUs (AMD EPYC).", "r²SCAN relaxation, 128 runs (164 atoms): 256 to 1,338 s each on 16 vCPUs (AMD EPYC, Intel Xeon).", "HSE06 single point, 4 runs (164 atoms): 573 to 1,251 s each on 16 vCPUs (AMD EPYC, Intel Xeon)."]}